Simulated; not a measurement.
{"formula": "BaGa2TiO6", "space_group": "C2/c", "property": "Bader charges", "method": {"name": "r²SCAN, with Bader's analysis of the density", "program": "our DFT code", "known_error": "In our tests on over 100 crystals, our DFT code's and VASP's mean charges of an element differed by 0.01 e in the median, and by about 0.3 e at most, in perchlorates, where our DFT code's match a calculation with all the electrons."}, "notes": ["Sites are numbered by element in the order of the structure's list, and are given only where an element's atoms differ by 0.05 e or more.", "A Bader charge is not an oxidation state: in a salt it's usually smaller, and in an alloy it also counts how the atoms share the space.", "Our own script averages the atoms' charges, and gives any maximum of the density on a bond between two like atoms of a non-metal or metalloid to those atoms.", "The remaining notes are on the crystal's structure and ground state.", "In a wide-gap oxide of Ti, V, Nb, Ta, Mo or W, the gap in r²SCAN is typically 0 to 15% below the measured edge of absorption, by our tests."], "values": {"mean_charges_e": {"Ba": 1.62, "Ga": 1.95, "Ti": 2.23, "O": -1.29}, "charges_of_unlike_sites_e": {"O1": -1.27, "O2": -1.28, "O3": -1.33}, "mean_basin_volumes_Å3": {"Ba": 24.1, "Ga": 10.2, "Ti": 8.3, "O": 17.2}}, "structure": {"cell": {"a": 11.454, "b": 9.607, "c": 6.612, "beta": 120.86}, "sites": [["Ba", "4e", 0, 0.1937, 0.25], ["Ga", "8f", 0.2049, 0.4463, 0.1604], ["Ti", "4e", 0, 0.8104, 0.25], ["O", "8f", 0.106, 0.2878, 0.0109], ["O", "8f", 0.1075, 0.0823, 0.6868], ["O", "8f", 0.1755, 0.4382, 0.4147]], "relaxed_in": "r²SCAN", "starting_structure": "a calculated one from the Alexandria database"}, "ground_state": {"method": "r²SCAN", "program": "our DFT code", "energy_above_hull_meV_per_atom": 132, "magnetic_order": "none"}, "run_times": {"this_property": ["Our DFT code, r²SCAN single point with Bader charges (20 atoms, 120 k-points): 16 s on 16 vCPUs (AMD EPYC)."]}}